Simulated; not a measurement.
{"material": "amorphous SiO₂/largely crystalline HfO₂ with an oxide layer of 75% Mg and 25% Ca", "family": "dipole layers between amorphous silica and largely crystalline hafnia", "design": {"dopant": "Mg", "codopant": "Ca", "share": 25}, "added_cations_1e14_per_cm2": {"Ca": 1.81, "Mg": 5.44}, "method": "Learned potentials made this structure. NEP89 quenched the two films, and PET-MAD relaxed them, and then, with every mass set to 25 u, melted the middle of the stack at 5000 K, held it at 3200 K for 4.5 ps, cooled it to 1400 K in 9 ps and then to 100 K, and relaxed it. r²SCAN at 500 eV (PAW, Γ point, dipole correction) then relaxed it for up to 12 steps, towards 0.12 eV/Å. Atoms tagged 0 stayed where the potentials put them, and those tagged 2 moved as one body. The undoped stacks' and crystalline oxides' values were calculated beforehand in the DFT code, with the same PAW files. A threshold shift is the vacuum step of a blank, which is the same stack with a layer of HfO₂, less this stack's.", "check_against_measurements": "This method missed its check: for six elements, differences between mean shifts were 0.32 V off, where 0.25 was allowed and predicting no change gives 0.44. That supports a large change's direction, and not its size. The other quantities are unchecked. No measured shift was compared for Ca.", "limits": "There is no silicon channel, gate metal or fixed charge, and the layer was put at the interface by hand. The potentials have no explicit long-range electrostatics. PET-MAD's energies favour large dipoles more than r²SCAN's do, so it probably exaggerates differences between layers. The slab's free faces can set its gap. The melt's height is fixed by an assumed volume for each oxide, which the added thickness mostly repeats.", "note": "This is one small glass. Its step scatters from glass to glass by 0.6 to 1.2 V, depending on the layer, so only the mean of many is a prediction. A state's shares are as the DFT code divides it among the atoms, and another division would give other shares.", "zero_of_the_shifts": "The blank only adds HfO₂ to HfO₂, which should shift nothing, yet its vacuum step lies 0.26 ± 0.05 V from that of the stack with no layer, for an unknown cause. So the zero of these shifts is unsure by about that much, and those from the blank were mostly more negative than the measured ones.", "threshold_shift_of_all_cells_V": {"mean": -0.391, "standard_error": 0.074, "cells": 128, "mean_from_the_stack_with_no_layer": -0.126}, "r2SCAN": {"vacuum_step_hafnia_less_silica_eV": -1.374, "slab_gap_eV": 3.959, "highest_filled_state_shares": {"O": 0.96, "Si": 0.03, "Hf": 0.0, "Mg": 0.02, "Ca": 0.0}, "lowest_empty_state_shares": {"O": 0.4, "Si": 0.0, "Hf": 0.59, "Mg": 0.0, "Ca": 0.0}, "threshold_shift_V": 0.607, "largest_force_left_eV_per_angstrom": 0.092, "dopants": {"Ca": {"effective_coordination_number": 4.68, "oxygen_bond_angstrom": 2.35, "share_of_its_oxygens_on_Si": 0.5, "share_of_its_oxygens_on_Hf": 0.6}, "Mg": {"effective_coordination_number": 4.2, "oxygen_bond_angstrom": 2.0, "share_of_its_oxygens_on_Si": 0.57, "share_of_its_oxygens_on_Hf": 0.57}}, "Si_O_Si_bridges": 42, "oxygens_on_one_Si": 13, "O_O_bonds": 0}, "structure_from_the_learned_potentials": {"cell_angstrom": [10.5, 10.5, 28.0], "elements": "O Si Si O O Si Si O O Si O O O O O O Si Si O O O O O Si O O O O O Si O O Si Si Si O O O O O Si O Si O O Si O Si O O O O O O Si Si Si O Si O Si O O O O O Si Si Si O O O O O Hf O O O O O Hf O Hf O Hf O O O O Hf O O O O O Hf O Hf Hf O Hf O O Hf Hf O O O O Hf O O Hf O O Hf Hf O Hf Hf O Hf Hf O O O Hf O O O O Hf O Hf O O Hf Hf O O O O O O O Mg O O Ca Mg O Ca O Mg O O O Mg Mg Mg", "tags": "1000100101101101111100110000111110100111001011001001100111001011001001112222122121212212112222211222212112121122122112121111112121122112221111111111111111111111", "positions_angstrom": [[1.441, 2.485, 10.629], [0.858, 0.258, 6.456], [0.683, 7.931, 6.108], [0.767, 7.976, 7.739], [7.551, 1.133, 13.19], [5.648, 7.048, 6.363], [1.409, 3.101, 6.521], [6.039, 5.072, 14.767], [6.904, 7.275, 5.311], [5.009, 0.915, 10.351], [1.316, 8.018, 12.28], [8.52, 2.298, 7.984], [5.109, 0.807, 11.997], [10.05, 1.524, 12.287], [2.857, 6.079, 7.828], [3.754, 8.761, 11.808], [6.17, 6.53, 15.434], [5.962, 1.661, 13.127], [8.32, 6.432, 11.829], [1.999, 9.06, 9.981], [10.346, 3.455, 6.263], [1.143, 9.414, 5.574], [4.828, 9.873, 9.783], [8.604, 9.986, 10.086], [4.306, 6.373, 5.707], [8.108, 4.556, 6.762], [7.948, 8.412, 7.395], [8.141, 2.042, 5.511], [8.739, 1.057, 9.992], [7.92, 2.424, 9.514], [0.354, 5.687, 12.507], [1.891, 6.208, 10.442], [4.765, 8.4, 10.576], [8.178, 8.204, 5.775], [1.147, 1.715, 12.042], [1.36, 10.481, 7.979], [1.685, 6.778, 5.58], [3.727, 1.74, 9.732], [7.226, 9.524, 9.366], [6.247, 7.95, 11.029], [8.206, 0.493, 6.064], [6.148, 6.028, 7.511], [8.995, 0.417, 12.846], [6.993, 0.261, 7.159], [5.79, 3.205, 12.686], [2.207, 9.197, 11.582], [1.627, 2.932, 8.108], [8.802, 3.104, 6.587], [9.945, 9.267, 9.533], [5.395, 8.51, 7.092], [6.852, 3.969, 9.013], [8.367, 3.402, 10.776], [4.201, 7.119, 9.721], [9.749, 0.4, 6.578], [2.838, 5.842, 6.234], [2.55, 2.862, 9.492], [7.052, 6.52, 10.836], [5.905, 5.493, 11.352], [6.639, 9.308, 7.828], [1.596, 1.596, 5.888], [1.747, 6.359, 12.085], [2.412, 4.269, 5.948], [4.71, 7.271, 15.332], [6.329, 1.798, 9.96], [9.667, 7.594, 5.585], [8.064, 9.692, 5.069], [3.116, 5.929, 9.416], [0.899, 9.18, 8.83], [7.376, 5.182, 8.079], [7.789, 6.228, 9.349], [7.507, 7.362, 14.914], [3.367, 4.298, 9.658], [4.613, 6.51, 21.119], [4.283, 8.259, 22.93], [3.134, 10.01, 22.504], [7.092, 4.76, 22.884], [1.067, 6.097, 16.914], [9.536, 8.263, 22.927], [7.134, 10.013, 20.924], [1.657, 2.695, 13.193], [0.47, 1.26, 21.398], [5.96, 4.69, 19.254], [5.727, 4.759, 21.406], [1.399, 10.167, 17.426], [3.137, 3.01, 22.502], [1.839, 4.765, 22.88], [3.268, 1.996, 18.168], [7.14, 6.504, 20.922], [8.183, 3.363, 16.709], [6.912, 10.026, 18.808], [4.61, 3.01, 21.111], [4.609, 10.013, 21.12], [9.861, 6.514, 21.114], [1.838, 1.26, 22.87], [9.535, 4.765, 22.931], [1.861, 6.375, 18.736], [5.738, 8.374, 19.265], [8.39, 6.51, 22.507], [5.725, 1.262, 21.409], [9.533, 1.256, 22.926], [8.388, 3.011, 22.512], [3.246, 7.325, 17.581], [1.885, 3.014, 20.918], [7.408, 2.732, 18.526], [4.145, 1.379, 16.36], [7.14, 3.011, 20.926], [5.459, 1.658, 14.695], [9.861, 3.014, 21.122], [8.457, 0.959, 18.55], [1.426, 3.415, 15.041], [9.855, 10.01, 21.109], [7.094, 8.26, 22.876], [9.817, 4.652, 17.077], [1.885, 10.007, 20.917], [1.889, 6.51, 20.918], [1.629, 3.026, 18.788], [7.365, 6.1, 18.855], [4.279, 1.265, 22.93], [2.697, 6.701, 15.704], [3.137, 6.509, 22.505], [1.751, 8.373, 15.063], [0.987, 10.092, 15.507], [10.234, 9.977, 18.564], [2.28, 1.322, 15.431], [2.98, 4.641, 18.764], [8.677, 9.695, 11.741], [0.476, 4.764, 21.403], [8.468, 4.454, 18.917], [1.842, 8.262, 22.874], [8.509, 8.705, 18.718], [2.861, 4.685, 15.353], [8.388, 10.009, 22.506], [7.091, 1.264, 22.885], [8.283, 8.224, 16.616], [5.646, 2.744, 17.175], [4.281, 4.756, 22.925], [0.474, 8.264, 21.399], [5.723, 8.261, 21.406], [6.738, 9.392, 16.897], [5.926, 1.285, 19.31], [0.501, 4.777, 19.192], [0.734, 8.273, 19.273], [0.742, 3.09, 17.024], [0.632, 1.243, 19.333], [9.75, 9.543, 16.54], [4.998, 8.256, 17.255], [10.257, 4.456, 15.118], [6.357, 6.625, 17.106], [3.039, 10.206, 18.95], [4.529, 3.497, 18.665], [4.283, 10.139, 17.068], [9.542, 7.743, 13.044], [3.071, 5.984, 12.91], [6.586, 3.33, 15.535], [1.819, 0.19, 12.097], [8.873, 6.448, 17.402], [9.821, 10.124, 14.019], [9.382, 4.786, 11.639], [6.293, 3.716, 10.871], [4.886, 5.061, 13.041]]}, "structure_after_r2SCAN": {"cell_angstrom": [10.5, 10.5, 28.0], "elements": "O Si Si O O Si Si O O Si O O O O O O Si Si O O O O O Si O O O O O Si O O Si Si Si O O O O O Si O Si O O Si O Si O O O O O O Si Si Si O Si O Si O O O O O Si Si Si O O O O O Hf O O O O O Hf O Hf O Hf O O O O Hf O O O O O Hf O Hf Hf O Hf O O Hf Hf O O O O Hf O O Hf O O Hf Hf O Hf Hf O Hf Hf O O O Hf O O O O Hf O Hf O O Hf Hf O O O O O O O Mg O O Ca Mg O Ca O Mg O O O Mg Mg Mg", "tags": "1000100101101101111100110000111110100111001011001001100111001011001001112222122121212212112222211222212112121122122112121111112121122112221111111111111111111111", "positions_angstrom": [[1.415, 2.357, 10.541], [0.858, 0.258, 6.456], [0.683, 7.931, 6.108], [0.767, 7.976, 7.739], [7.446, 1.091, 13.097], [5.648, 7.048, 6.363], [1.409, 3.101, 6.521], [5.751, 4.826, 14.637], [6.904, 7.275, 5.311], [4.99, 0.807, 10.197], [1.268, 7.943, 12.167], [8.52, 2.298, 7.984], [5.07, 0.621, 11.826], [10.009, 1.474, 12.267], [2.857, 6.079, 7.828], [3.742, 8.69, 11.767], [5.86, 6.292, 15.279], [5.822, 1.491, 12.986], [8.197, 6.298, 11.906], [2.037, 8.979, 9.919], [10.346, 3.455, 6.263], [1.143, 9.414, 5.574], [4.804, 9.756, 9.647], [8.594, 9.972, 10.051], [4.306, 6.373, 5.707], [8.108, 4.556, 6.762], [7.948, 8.412, 7.395], [8.141, 2.042, 5.511], [8.72, 1.039, 9.964], [7.884, 2.406, 9.503], [0.239, 5.652, 12.474], [1.878, 6.085, 10.434], [4.751, 8.326, 10.53], [8.178, 8.204, 5.775], [1.111, 1.607, 11.952], [1.36, 10.481, 7.979], [1.685, 6.778, 5.58], [3.708, 1.645, 9.618], [7.214, 9.493, 9.365], [6.222, 7.883, 11.013], [8.206, 0.493, 6.064], [6.148, 6.028, 7.511], [8.898, 0.388, 12.778], [6.993, 0.261, 7.159], [5.588, 3.036, 12.572], [2.197, 9.108, 11.516], [1.627, 2.932, 8.108], [8.802, 3.104, 6.587], [9.961, 9.27, 9.552], [5.395, 8.51, 7.092], [6.852, 3.969, 9.013], [8.242, 3.318, 10.841], [4.189, 7.026, 9.719], [9.749, 0.4, 6.578], [2.838, 5.842, 6.234], [2.548, 2.787, 9.456], [6.989, 6.425, 10.853], [5.797, 5.412, 11.32], [6.639, 9.308, 7.828], [1.596, 1.596, 5.888], [1.639, 6.282, 12.048], [2.412, 4.269, 5.948], [4.403, 7.021, 15.165], [6.284, 1.733, 9.832], [9.667, 7.594, 5.585], [8.064, 9.692, 5.069], [3.106, 5.85, 9.405], [0.899, 9.18, 8.83], [7.376, 5.182, 8.079], [7.766, 6.207, 9.37], [7.176, 7.12, 14.752], [3.381, 4.217, 9.648], [4.248, 6.19, 20.888], [3.918, 7.939, 22.699], [2.769, 9.69, 22.274], [6.727, 4.44, 22.653], [0.719, 5.762, 16.638], [9.171, 7.943, 22.697], [6.769, 9.693, 20.694], [1.702, 2.587, 13.054], [0.106, 0.94, 21.167], [5.631, 4.384, 19.022], [5.362, 4.439, 21.175], [1.102, 9.833, 17.313], [2.772, 2.689, 22.271], [1.474, 4.445, 22.65], [2.94, 1.744, 17.904], [6.775, 6.184, 20.692], [7.854, 3.034, 16.482], [6.549, 9.715, 18.582], [4.245, 2.69, 20.88], [4.244, 9.693, 20.889], [9.496, 6.193, 20.884], [1.473, 0.94, 22.64], [9.17, 4.445, 22.7], [1.461, 6.09, 18.473], [5.331, 8.108, 19.047], [8.025, 6.19, 22.277], [5.36, 0.942, 21.178], [9.168, 0.936, 22.695], [8.024, 2.691, 22.282], [2.874, 7.016, 17.343], [1.52, 2.694, 20.687], [7.053, 2.412, 18.31], [3.87, 1.086, 16.145], [6.776, 2.69, 20.695], [5.229, 1.383, 14.506], [9.496, 2.694, 20.891], [8.099, 0.64, 18.343], [1.182, 3.094, 14.904], [9.49, 9.69, 20.878], [6.729, 7.94, 22.645], [9.47, 4.314, 16.81], [1.52, 9.687, 20.686], [1.524, 6.19, 20.687], [1.294, 2.737, 18.576], [7.073, 5.772, 18.64], [3.914, 0.944, 22.699], [2.392, 6.385, 15.45], [2.772, 6.189, 22.275], [1.343, 8.045, 14.87], [0.721, 9.8, 15.399], [9.895, 9.666, 18.389], [1.993, 1.013, 15.25], [2.606, 4.371, 18.542], [8.615, 9.658, 11.69], [0.111, 4.444, 21.172], [8.136, 4.11, 18.689], [1.477, 7.942, 22.644], [8.136, 8.365, 18.522], [2.599, 4.35, 15.271], [8.023, 9.689, 22.276], [6.726, 0.944, 22.654], [7.966, 7.933, 16.442], [5.326, 2.462, 16.953], [3.916, 4.436, 22.694], [0.11, 7.944, 21.169], [5.358, 7.941, 21.175], [6.412, 9.102, 16.678], [5.551, 0.958, 19.076], [0.137, 4.462, 18.955], [0.332, 7.918, 19.052], [0.381, 2.759, 16.823], [0.278, 0.95, 19.112], [9.449, 9.226, 16.371], [4.635, 7.95, 17.073], [9.953, 4.056, 14.827], [6.037, 6.353, 16.944], [2.776, 9.99, 18.773], [4.173, 3.318, 18.318], [3.96, 9.854, 16.861], [9.511, 7.706, 12.925], [2.889, 5.899, 12.991], [6.274, 3.07, 15.332], [1.75, 0.083, 12.013], [8.55, 6.107, 17.163], [9.666, 10.068, 13.956], [9.206, 4.607, 11.914], [6.174, 3.637, 10.809], [4.68, 4.887, 12.928]]}, "run_times": ["melt and quench of 2 cells with the learned potential PET-MAD, 64 runs (160 atoms): 2,763 to 6,867 s each on 4 vCPUs (AMD EPYC).", "r²SCAN relaxation, 128 runs (160 atoms): 96 to 1,149 s each on 16 vCPUs (AMD EPYC, Intel Xeon).", "HSE06 single point, 4 runs (160 atoms): 396 to 776 s each on 16 vCPUs (AMD EPYC, Intel Xeon)."]}